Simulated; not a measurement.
{"material": "amorphous Nb₀.₇Al₀.₃O₂.₂ on 4H-SiC", "family": "amorphous insulators on GaN and silicon carbide", "design": {"channel": "4H-SiC", "host": "Nb", "guest": "Al", "share": 0.3, "nitrogen": 0}, "what": "one periodic stack of amorphous Nb₀.₇Al₀.₃O₂.₂ and 4H-SiC(0001), with two interfaces", "formula": "Al9Nb21C120H24O78Si120", "method": "Quenched from the melt with the learned potential PET-MAD, and partly relaxed in r²SCAN with the channel's inner planes held. The barriers use this stack's line-up, HSE06 edges for the channel, and dielectric-dependent PBE0 edges for the vibrating glass. The channel is two mirrored halves, whose backs are capped with hydrogen and face each other across a gap.", "check_against_measurements": {"summary": "Barriers for holes were compared with 18 photoemission values from three groups, mostly of simple oxides on GaN. A change of insulator within one group's values was 0.63 eV off, against 1.03 eV for predicting no change, but among the metal oxides alone it was hardly better than predicting no change. Barriers for electrons failed the same check (1.6 eV off, no better than no change), and oxynitrides, the interface's own dipole and the other properties are unchecked.", "properties": {"barrier for holes": {"bar": "missed, with an error in a change of 0.63 eV, where 0.5 was allowed and predicting no change gives 1.03", "least_change_taken_as_resolved": "0.65 eV"}}, "failed": {"barrier for electrons": "an error in a change of 1.63 eV, against a bar of 0.50 and 1.60 for predicting no change"}}, "known_limit": "Against 12 measured cases on GaN and SiC, ten of this method's conduction edges were within about 0.8 eV, as often high as low. MgO's was about 3 eV too low, and that of an oxide of Al and Ti 1.5 eV too high. So a change in the barrier for electrons between insulators was no better than predicting none.", "caveats": ["By our own rule, a cell is partly crystallised if its cations' strongest Bragg peak is over half a perfect crystal's. Glassy ones have 0.15 to 0.4 of it, and some lie between.", "The hybrid's gaps of these glasses can miss those of real films by about 2 eV either way. Silica's is 9.9 eV against a measured 8.9 (Afanas'ev and Stesmans, 2000), and MgO's barriers on GaN are 2.3 eV for holes and 0.1 for electrons, against a measured 1.2 and 2.8 (Supardan and colleagues, 2019)."], "quench_ps": 13.8, "partly_crystallised": false, "strongest_bragg_peak_of_the_cations": 0.27, "barriers_ev": {"electrons": 0.146, "holes": 2.513}, "r2scan_gap_at_one_k_point_ev": 0.835, "largest_force_left_ev_angstrom": 0.537, "structure_from_learned_potential": {"lattice_angstrom": [[9.228, 5.328, 0.0], [-9.228, 5.328, 0.0], [0.0, 0.0, 47.271]], "sites_fractional": [["Si", 0.0031, 0.5035, 0.5804], ["Si", 0.1635, 0.8336, 0.5796], ["Si", 0.9962, 0.0031, 0.5814], ["Si", 0.1651, 0.3335, 0.5795], ["Si", 0.3289, 0.6704, 0.581], ["Si", 0.3318, 0.1721, 0.58], ["Si", 0.502, 0.5068, 0.5806], ["Si", 0.6684, 0.8433, 0.5815], ["Si", 0.4984, 0.0023, 0.5776], ["Si", 0.6657, 0.3371, 0.5821], ["Si", 0.8343, 0.6727, 0.5803], ["Si", 0.8371, 0.173, 0.5797], ["C", 0.1652, 0.6691, 0.5658], ["C", 0.3309, 0.0032, 0.5667], ["C", 0.1645, 0.1676, 0.5665], ["C", 0.3327, 0.5033, 0.5677], ["C", 0.4984, 0.8343, 0.5667], ["C", 0.5008, 0.3374, 0.567], ["C", 0.6674, 0.6742, 0.5669], ["C", 0.8331, 0.0051, 0.5661], ["C", 0.6679, 0.172, 0.5673], ["C", 0.8338, 0.502, 0.5676], ["C", 0.9997, 0.8382, 0.567], ["C", 0.0015, 0.3377, 0.5661], ["Si", 0.1662, 0.6667, 0.5265], ["Si", 0.3323, 0.0004, 0.5266], ["Si", 0.1659, 0.1665, 0.5268], ["Si", 0.3333, 0.5007, 0.5272], ["Si", 0.4998, 0.8327, 0.5268], ["Si", 0.5006, 0.3342, 0.527], ["Si", 0.6668, 0.6684, 0.5271], ["Si", 0.8333, 0.0005, 0.5268], ["Si", 0.6673, 0.1683, 0.5269], ["Si", 0.8332, 0.5001, 0.5273], ["Si", 0.9996, 0.8342, 0.527], ["Si", 0.0003, 0.334, 0.5265], ["C", 0.1667, 0.5, 0.5133], ["C", 0.3333, 0.8333, 0.5133], ["C", 0.1667, 1.0, 0.5133], ["C", 0.3333, 0.3333, 0.5133], ["C", 0.5, 0.6667, 0.5133], ["C", 0.5, 0.1667, 0.5133], ["C", 0.6667, 0.5, 0.5133], ["C", 0.8333, 0.8333, 0.5133], ["C", 0.6667, 1.0, 0.5133], ["C", 0.8333, 0.3333, 0.5133], ["C", 0.0, 0.6667, 0.5133], ["C", 0.0, 0.1667, 0.5133], ["Si", 0.1667, 0.5, 0.4732], ["Si", 0.3333, 0.8333, 0.4732], ["Si", 0.1667, 1.0, 0.4732], ["Si", 0.3333, 0.3333, 0.4732], ["Si", 0.5, 0.6667, 0.4732], ["Si", 0.5, 0.1667, 0.4732], ["Si", 0.6667, 0.5, 0.4732], ["Si", 0.8333, 0.8333, 0.4732], ["Si", 0.6667, 1.0, 0.4732], ["Si", 0.8333, 0.3333, 0.4732], ["Si", 0.0, 0.6667, 0.4732], ["Si", 0.0, 0.1667, 0.4732], ["C", 0.1667, 0.6667, 0.4599], ["C", 0.3333, 0.0, 0.4599], ["C", 0.1667, 0.1667, 0.4599], ["C", 0.3333, 0.5, 0.4599], ["C", 0.5, 0.8333, 0.4599], ["C", 0.5, 0.3333, 0.4599], ["C", 0.6667, 0.6667, 0.4599], ["C", 0.8333, 0.0, 0.4599], ["C", 0.6667, 0.1667, 0.4599], ["C", 0.8333, 0.5, 0.4599], ["C", 0.0, 0.8333, 0.4599], ["C", 0.0, 0.3333, 0.4599], ["Si", 0.1667, 0.6667, 0.4199], ["Si", 0.3333, 0.0, 0.4199], ["Si", 0.1667, 0.1667, 0.4199], ["Si", 0.3333, 0.5, 0.4199], ["Si", 0.5, 0.8333, 0.4199], ["Si", 0.5, 0.3333, 0.4199], ["Si", 0.6667, 0.6667, 0.4199], ["Si", 0.8333, 0.0, 0.4199], ["Si", 0.6667, 0.1667, 0.4199], ["Si", 0.8333, 0.5, 0.4199], ["Si", 0.0, 0.8333, 0.4199], ["Si", 0.0, 0.3333, 0.4199], ["C", 1.0, 0.5, 0.4067], ["C", 0.1667, 0.8333, 0.4067], ["C", 0.0, 0.0, 0.4067], ["C", 0.1667, 0.3333, 0.4067], ["C", 0.3333, 0.6667, 0.4067], ["C", 0.3333, 0.1667, 0.4067], ["C", 0.5, 0.5, 0.4067], ["C", 0.6667, 0.8333, 0.4067], ["C", 0.5, 1.0, 0.4067], ["C", 0.6667, 0.3333, 0.4067], ["C", 0.8333, 0.6667, 0.4067], ["C", 0.8333, 0.1667, 0.4067], ["Si", 1.0, 0.5, 0.3667], ["Si", 0.1667, 0.8333, 0.3667], ["Si", 0.0, 0.0, 0.3667], ["Si", 0.1667, 0.3333, 0.3667], ["Si", 0.3333, 0.6667, 0.3667], ["Si", 0.3333, 0.1667, 0.3667], ["Si", 0.5, 0.5, 0.3667], ["Si", 0.6667, 0.8333, 0.3667], ["Si", 0.5, 1.0, 0.3667], ["Si", 0.6667, 0.3333, 0.3667], ["Si", 0.8333, 0.6667, 0.3667], ["Si", 0.8333, 0.1667, 0.3667], ["C", 0.1667, 0.6667, 0.3533], ["C", 0.3333, 0.0, 0.3533], ["C", 0.1667, 0.1667, 0.3533], ["C", 0.3333, 0.5, 0.3533], ["C", 0.5, 0.8333, 0.3533], ["C", 0.5, 0.3333, 0.3533], ["C", 0.6667, 0.6667, 0.3533], ["C", 0.8333, 0.0, 0.3533], ["C", 0.6667, 0.1667, 0.3533], ["C", 0.8333, 0.5, 0.3533], ["C", 0.0, 0.8333, 0.3533], ["C", 0.0, 0.3333, 0.3533], ["H", 0.1667, 0.6667, 0.3307], ["H", 0.3333, 0.0, 0.3307], ["H", 0.1667, 0.1667, 0.3307], ["H", 0.3333, 0.5, 0.3307], ["H", 0.5, 0.8333, 0.3307], ["H", 0.5, 0.3333, 0.3307], ["H", 0.6667, 0.6667, 0.3307], ["H", 0.8333, 0.0, 0.3307], ["H", 0.6667, 0.1667, 0.3307], ["H", 0.8333, 0.5, 0.3307], ["H", 0.0, 0.8333, 0.3307], ["H", 0.0, 0.3333, 0.3307], ["Si", 0.9961, 0.5039, 0.9992], ["Si", 0.1628, 0.8322, 0.9991], ["Si", 0.9984, 0.0029, 0.0004], ["Si", 0.1674, 0.3359, 0.0013], ["Si", 0.3335, 0.6688, 0.9998], ["Si", 0.3355, 0.1668, 0.9997], ["Si", 0.4997, 0.5021, 0.0018], ["Si", 0.6673, 0.8372, 0.0014], ["Si", 0.4994, 0.0013, 0.0008], ["Si", 0.663, 0.338, 0.0002], ["Si", 0.8303, 0.6675, 0.9996], ["Si", 0.8342, 0.1686, 0.0004], ["C", 0.166, 0.6678, 0.0125], ["C", 0.3305, 0.9981, 0.013], ["C", 0.1682, 0.1682, 0.013], ["C", 0.3327, 0.5025, 0.0134], ["C", 0.4992, 0.835, 0.0136], ["C", 0.4974, 0.3343, 0.0142], ["C", 0.6668, 0.6695, 0.0137], ["C", 0.8329, 0.0025, 0.0141], ["C", 0.6669, 0.1705, 0.0126], ["C", 0.8303, 0.5018, 0.0134], ["C", 0.9978, 0.8345, 0.0125], ["C", 0.9999, 0.3374, 0.013], ["Si", 0.1666, 0.667, 0.0529], ["Si", 0.3324, 0.9992, 0.0531], ["Si", 0.1672, 0.1668, 0.0532], ["Si", 0.333, 0.5004, 0.0535], ["Si", 0.4996, 0.8336, 0.0535], ["Si", 0.4995, 0.3333, 0.0537], ["Si", 0.6672, 0.6672, 0.0535], ["Si", 0.8333, 0.0004, 0.0536], ["Si", 0.667, 0.1676, 0.0531], ["Si", 0.8327, 0.5003, 0.0532], ["Si", 0.9996, 0.8334, 0.0529], ["Si", 0.9998, 0.3343, 0.0532], ["C", 0.1667, 0.5, 0.0665], ["C", 0.3333, 0.8333, 0.0665], ["C", 0.1667, 1.0, 0.0665], ["C", 0.3333, 0.3333, 0.0665], ["C", 0.5, 0.6667, 0.0665], ["C", 0.5, 0.1667, 0.0665], ["C", 0.6667, 0.5, 0.0665], ["C", 0.8333, 0.8333, 0.0665], ["C", 0.6667, 1.0, 0.0665], ["C", 0.8333, 0.3333, 0.0665], ["C", 0.0, 0.6667, 0.0665], ["C", 0.0, 0.1667, 0.0665], ["Si", 0.1667, 0.5, 0.1065], ["Si", 0.3333, 0.8333, 0.1065], ["Si", 0.1667, 1.0, 0.1065], ["Si", 0.3333, 0.3333, 0.1065], ["Si", 0.5, 0.6667, 0.1065], ["Si", 0.5, 0.1667, 0.1065], ["Si", 0.6667, 0.5, 0.1065], ["Si", 0.8333, 0.8333, 0.1065], ["Si", 0.6667, 1.0, 0.1065], ["Si", 0.8333, 0.3333, 0.1065], ["Si", 0.0, 0.6667, 0.1065], ["Si", 0.0, 0.1667, 0.1065], ["C", 0.1667, 0.6667, 0.1199], ["C", 0.3333, 0.0, 0.1199], ["C", 0.1667, 0.1667, 0.1199], ["C", 0.3333, 0.5, 0.1199], ["C", 0.5, 0.8333, 0.1199], ["C", 0.5, 0.3333, 0.1199], ["C", 0.6667, 0.6667, 0.1199], ["C", 0.8333, 0.0, 0.1199], ["C", 0.6667, 0.1667, 0.1199], ["C", 0.8333, 0.5, 0.1199], ["C", 0.0, 0.8333, 0.1199], ["C", 0.0, 0.3333, 0.1199], ["Si", 0.1667, 0.6667, 0.1598], ["Si", 0.3333, 0.0, 0.1598], ["Si", 0.1667, 0.1667, 0.1598], ["Si", 0.3333, 0.5, 0.1598], ["Si", 0.5, 0.8333, 0.1598], ["Si", 0.5, 0.3333, 0.1598], ["Si", 0.6667, 0.6667, 0.1598], ["Si", 0.8333, 0.0, 0.1598], ["Si", 0.6667, 0.1667, 0.1598], ["Si", 0.8333, 0.5, 0.1598], ["Si", 0.0, 0.8333, 0.1598], ["Si", 0.0, 0.3333, 0.1598], ["C", 1.0, 0.5, 0.173], ["C", 0.1667, 0.8333, 0.173], ["C", 0.0, 0.0, 0.173], ["C", 0.1667, 0.3333, 0.173], ["C", 0.3333, 0.6667, 0.173], ["C", 0.3333, 0.1667, 0.173], ["C", 0.5, 0.5, 0.173], ["C", 0.6667, 0.8333, 0.173], ["C", 0.5, 1.0, 0.173], ["C", 0.6667, 0.3333, 0.173], ["C", 0.8333, 0.6667, 0.173], ["C", 0.8333, 0.1667, 0.173], ["Si", 1.0, 0.5, 0.2131], ["Si", 0.1667, 0.8333, 0.2131], ["Si", 0.0, 0.0, 0.2131], ["Si", 0.1667, 0.3333, 0.2131], ["Si", 0.3333, 0.6667, 0.2131], ["Si", 0.3333, 0.1667, 0.2131], ["Si", 0.5, 0.5, 0.2131], ["Si", 0.6667, 0.8333, 0.2131], ["Si", 0.5, 1.0, 0.2131], ["Si", 0.6667, 0.3333, 0.2131], ["Si", 0.8333, 0.6667, 0.2131], ["Si", 0.8333, 0.1667, 0.2131], ["C", 0.1667, 0.6667, 0.2264], ["C", 0.3333, 0.0, 0.2264], ["C", 0.1667, 0.1667, 0.2264], ["C", 0.3333, 0.5, 0.2264], ["C", 0.5, 0.8333, 0.2264], ["C", 0.5, 0.3333, 0.2264], ["C", 0.6667, 0.6667, 0.2264], ["C", 0.8333, 0.0, 0.2264], ["C", 0.6667, 0.1667, 0.2264], ["C", 0.8333, 0.5, 0.2264], ["C", 0.0, 0.8333, 0.2264], ["C", 0.0, 0.3333, 0.2264], ["H", 0.1667, 0.6667, 0.249], ["H", 0.3333, 0.0, 0.249], ["H", 0.1667, 0.1667, 0.249], ["H", 0.3333, 0.5, 0.249], ["H", 0.5, 0.8333, 0.249], ["H", 0.5, 0.3333, 0.249], ["H", 0.6667, 0.6667, 0.249], ["H", 0.8333, 0.0, 0.249], ["H", 0.6667, 0.1667, 0.249], ["H", 0.8333, 0.5, 0.249], ["H", 0.0, 0.8333, 0.249], ["H", 0.0, 0.3333, 0.249], ["O", 0.7975, 0.5212, 0.92], ["O", 0.9684, 0.2816, 0.9148], ["O", 0.8363, 0.3706, 0.8688], ["Al", 0.9831, 0.8197, 0.7579], ["Nb", 0.899, 0.7421, 0.8232], ["Nb", 0.8306, 0.1167, 0.6995], ["O", 0.7361, 0.3271, 0.8129], ["O", 0.2111, 0.0902, 0.6699], ["Al", 0.198, 0.0676, 0.8328], ["Al", 0.4177, 0.2072, 0.8856], ["Nb", 0.3972, 0.7904, 0.7413], ["O", 0.3492, 0.9662, 0.7246], ["O", 0.3508, 0.6745, 0.9651], ["O", 0.7472, 0.3604, 0.754], ["O", 0.1424, 0.8098, 0.6708], ["O", 0.3457, 0.0785, 0.8149], ["O", 0.593, 0.636, 0.9185], ["O", 0.3136, 0.678, 0.6151], ["O", 0.3426, 0.3967, 0.7189], ["Nb", 0.5939, 0.2288, 0.7356], ["Nb", 0.1839, 0.9395, 0.7029], ["O", 0.7812, 0.0634, 0.7367], ["O", 0.5168, 0.5117, 0.6148], ["Al", 0.2752, 0.2417, 0.7386], ["Al", 0.7096, 0.3866, 0.846], ["Nb", 0.2704, 0.2479, 0.6479], ["O", 0.8542, 0.1834, 0.6145], ["O", 0.5085, 0.512, 0.9672], ["O", 0.5271, 0.8589, 0.7114], ["O", 0.853, 0.1687, 0.9659], ["O", 0.6629, 0.8413, 0.9665], ["O", 0.7831, 0.576, 0.843], ["Nb", 0.1099, 0.394, 0.7443], ["Nb", 0.5145, 0.7411, 0.9394], ["Nb", 0.9962, 0.6764, 0.938], ["O", 0.9799, 0.007, 0.6155], ["O", 0.5782, 0.3513, 0.7072], ["O", 0.5037, 0.1214, 0.6618], ["Nb", 0.0353, 0.3515, 0.6446], ["Al", 0.9021, 0.0375, 0.8286], ["O", 0.5032, 0.0108, 0.9659], ["O", 0.8224, 0.6581, 0.9643], ["O", 0.1393, 0.814, 0.9642], ["O", 0.2006, 0.3708, 0.6636], ["O", 0.6113, 0.6407, 0.7092], ["O", 0.3701, 0.7989, 0.6623], ["O", 0.1426, 0.9657, 0.7738], ["O", 0.9955, 0.0216, 0.9661], ["O", 0.5749, 0.1039, 0.7701], ["Nb", 0.7734, 0.2283, 0.7866], ["O", 0.4116, 0.2113, 0.7547], ["O", 0.1782, 0.29, 0.7625], ["O", 0.0939, 0.5307, 0.6648], ["O", 0.9412, 0.7024, 0.788], ["O", 0.3237, 0.1814, 0.6144], ["O", 0.8252, 0.6656, 0.6143], ["Nb", 0.3353, 0.0241, 0.7774], ["O", 0.0442, 0.7924, 0.7254], ["O", 0.9857, 0.5207, 0.9652], ["O", 0.2418, 0.1178, 0.8698], ["O", 0.3563, 0.1604, 0.9655], ["O", 0.9582, 0.154, 0.6609], ["O", 0.6874, 0.2323, 0.9211], ["O", 0.0885, 0.1129, 0.9149], ["Nb", 0.5004, 0.1486, 0.9406], ["O", 0.6791, 0.8771, 0.6157], ["O", 0.0021, 0.2967, 0.7127], ["O", 0.6637, 0.3525, 0.6174], ["Nb", 0.6224, 0.4969, 0.9366], ["O", 0.6419, 0.3441, 0.9656], ["O", 0.4875, 0.3296, 0.9175], ["O", 0.9028, 0.9959, 0.8678], ["O", 0.8366, 0.3134, 0.6631], ["O", 0.3913, 0.0638, 0.9093], ["Nb", 0.6693, 0.314, 0.6692], ["O", 0.812, 0.8504, 0.819], ["O", 0.5436, 0.2955, 0.8609], ["O", 0.4957, 0.0029, 0.6119], ["O", 0.7244, 0.5067, 0.6639], ["O", 0.8243, 0.8239, 0.7528], ["O", 0.7008, 0.0071, 0.6622], ["O", 0.1575, 0.3227, 0.6144], ["Nb", 0.5216, 0.9651, 0.6486], ["O", 0.156, 0.8161, 0.6139], ["O", 0.1583, 0.0797, 0.722], ["O", 0.1614, 0.3283, 0.9658], ["Al", 0.6736, 0.5217, 0.6291], ["O", 0.9694, 0.3573, 0.772], ["O", 0.0664, 0.8798, 0.8457], ["Nb", 0.8669, 0.3796, 0.9062], ["Al", 0.4959, 0.4604, 0.6985], ["O", 0.0465, 0.5776, 0.9126], ["O", 0.0845, 0.1269, 0.8224], ["Nb", 0.0146, 0.1853, 0.9438], ["O", 0.6808, 0.1854, 0.7041], ["O", 0.3285, 0.8468, 0.7755], ["O", 0.998, 0.8196, 0.9101], ["O", 0.4503, 0.3713, 0.6644], ["O", 0.0233, 0.5023, 0.6152], ["O", 0.2348, 0.5989, 0.7384], ["O", 0.5353, 0.7689, 0.7595], ["Al", 0.84, 0.0244, 0.6331], ["Nb", 0.6903, 0.8181, 0.7271], ["O", 0.8115, 0.1152, 0.8112], ["Nb", 0.1789, 0.7007, 0.6429], ["Nb", 0.0443, 0.9783, 0.8858], ["O", 0.8261, 0.9351, 0.6981], ["O", 0.5156, 0.8629, 0.916]]}, "structure_after_r2scan": {"lattice_angstrom": [[9.228, 5.328, 0.0], [-9.228, 5.328, 0.0], [0.0, 0.0, 47.271]], "sites_fractional": [["Si", 0.0023, 0.5022, 0.5798], ["Si", 0.1645, 0.8321, 0.5795], ["Si", 0.995, 0.0008, 0.5815], ["Si", 0.1646, 0.3358, 0.5783], ["Si", 0.3356, 0.6746, 0.5811], ["Si", 0.3305, 0.1672, 0.5786], ["Si", 0.5006, 0.5025, 0.581], ["Si", 0.6646, 0.8384, 0.5789], ["Si", 0.4988, 0.0012, 0.5765], ["Si", 0.6653, 0.3341, 0.5815], ["Si", 0.8322, 0.6688, 0.5808], ["Si", 0.8355, 0.1692, 0.5796], ["C", 0.1675, 0.6679, 0.5663], ["C", 0.3302, 0.0002, 0.5659], ["C", 0.1631, 0.1669, 0.5667], ["C", 0.3344, 0.5047, 0.5679], ["C", 0.4986, 0.8341, 0.5652], ["C", 0.4996, 0.3345, 0.5669], ["C", 0.6661, 0.6703, 0.5669], ["C", 0.8328, 0.0023, 0.566], ["C", 0.6683, 0.1704, 0.567], ["C", 0.8334, 0.5009, 0.5675], ["C", 0.999, 0.8359, 0.5676], ["C", 0.9985, 0.3356, 0.5658], ["Si", 0.167, 0.6666, 0.5266], ["Si", 0.3321, 0.9996, 0.5262], ["Si", 0.1653, 0.1661, 0.5267], ["Si", 0.334, 0.5015, 0.5271], ["Si", 0.4993, 0.8324, 0.526], ["Si", 0.5003, 0.3338, 0.5269], ["Si", 0.6666, 0.6673, 0.527], ["Si", 0.8335, 0.0003, 0.5265], ["Si", 0.6676, 0.1682, 0.5266], ["Si", 0.8332, 0.4999, 0.5272], ["Si", 0.9994, 0.8338, 0.5271], ["Si", 0.9993, 0.3336, 0.5263], ["C", 0.1667, 0.5, 0.5133], ["C", 0.3333, 0.8333, 0.5133], ["C", 0.1667, 1.0, 0.5133], ["C", 0.3333, 0.3333, 0.5133], ["C", 0.5, 0.6667, 0.5133], ["C", 0.5, 0.1667, 0.5133], ["C", 0.6667, 0.5, 0.5133], ["C", 0.8333, 0.8333, 0.5133], ["C", 0.6667, 1.0, 0.5133], ["C", 0.8333, 0.3333, 0.5133], ["C", 0.0, 0.6667, 0.5133], ["C", 0.0, 0.1667, 0.5133], ["Si", 0.1667, 0.5, 0.4732], ["Si", 0.3333, 0.8333, 0.4732], ["Si", 0.1667, 1.0, 0.4732], ["Si", 0.3333, 0.3333, 0.4732], ["Si", 0.5, 0.6667, 0.4732], ["Si", 0.5, 0.1667, 0.4732], ["Si", 0.6667, 0.5, 0.4732], ["Si", 0.8333, 0.8333, 0.4732], ["Si", 0.6667, 1.0, 0.4732], ["Si", 0.8333, 0.3333, 0.4732], ["Si", 0.0, 0.6667, 0.4732], ["Si", 0.0, 0.1667, 0.4732], ["C", 0.1667, 0.6667, 0.4599], ["C", 0.3333, 0.0, 0.4599], ["C", 0.1667, 0.1667, 0.4599], ["C", 0.3333, 0.5, 0.4599], ["C", 0.5, 0.8333, 0.4599], ["C", 0.5, 0.3333, 0.4599], ["C", 0.6667, 0.6667, 0.4599], ["C", 0.8333, 0.0, 0.4599], ["C", 0.6667, 0.1667, 0.4599], ["C", 0.8333, 0.5, 0.4599], ["C", 0.0, 0.8333, 0.4599], ["C", 0.0, 0.3333, 0.4599], ["Si", 0.1667, 0.6667, 0.4199], ["Si", 0.3333, 0.0, 0.4199], ["Si", 0.1667, 0.1667, 0.4199], ["Si", 0.3333, 0.5, 0.4199], ["Si", 0.5, 0.8333, 0.4199], ["Si", 0.5, 0.3333, 0.4199], ["Si", 0.6667, 0.6667, 0.4199], ["Si", 0.8333, 0.0, 0.4199], ["Si", 0.6667, 0.1667, 0.4199], ["Si", 0.8333, 0.5, 0.4199], ["Si", 0.0, 0.8333, 0.4199], ["Si", 0.0, 0.3333, 0.4199], ["C", 1.0, 0.5, 0.4067], ["C", 0.1667, 0.8333, 0.4067], ["C", 0.0, 0.0, 0.4067], ["C", 0.1667, 0.3333, 0.4067], ["C", 0.3333, 0.6667, 0.4067], ["C", 0.3333, 0.1667, 0.4067], ["C", 0.5, 0.5, 0.4067], ["C", 0.6667, 0.8333, 0.4067], ["C", 0.5, 1.0, 0.4067], ["C", 0.6667, 0.3333, 0.4067], ["C", 0.8333, 0.6667, 0.4067], ["C", 0.8333, 0.1667, 0.4067], ["Si", 1.0, 0.5, 0.3667], ["Si", 0.1667, 0.8333, 0.3667], ["Si", 0.0, 0.0, 0.3667], ["Si", 0.1667, 0.3333, 0.3667], ["Si", 0.3333, 0.6667, 0.3667], ["Si", 0.3333, 0.1667, 0.3667], ["Si", 0.5, 0.5, 0.3667], ["Si", 0.6667, 0.8333, 0.3667], ["Si", 0.5, 1.0, 0.3667], ["Si", 0.6667, 0.3333, 0.3667], ["Si", 0.8333, 0.6667, 0.3667], ["Si", 0.8333, 0.1667, 0.3667], ["C", 0.1667, 0.6667, 0.3533], ["C", 0.3333, 0.0, 0.3533], ["C", 0.1667, 0.1667, 0.3533], ["C", 0.3333, 0.5, 0.3533], ["C", 0.5, 0.8333, 0.3533], ["C", 0.5, 0.3333, 0.3533], ["C", 0.6667, 0.6667, 0.3533], ["C", 0.8333, 0.0, 0.3533], ["C", 0.6667, 0.1667, 0.3533], ["C", 0.8333, 0.5, 0.3533], ["C", 0.0, 0.8333, 0.3533], ["C", 0.0, 0.3333, 0.3533], ["H", 0.1667, 0.6667, 0.3307], ["H", 0.3333, 0.0, 0.3307], ["H", 0.1667, 0.1667, 0.3307], ["H", 0.3333, 0.5, 0.3307], ["H", 0.5, 0.8333, 0.3307], ["H", 0.5, 0.3333, 0.3307], ["H", 0.6667, 0.6667, 0.3307], ["H", 0.8333, 0.0, 0.3307], ["H", 0.6667, 0.1667, 0.3307], ["H", 0.8333, 0.5, 0.3307], ["H", 0.0, 0.8333, 0.3307], ["H", 0.0, 0.3333, 0.3307], ["Si", 0.9979, 0.5008, 0.9994], ["Si", 0.1647, 0.8297, 0.9991], ["Si", 0.9998, 0.9994, 0.0005], ["Si", 0.1694, 0.3334, 0.0011], ["Si", 0.3347, 0.666, 0.9996], ["Si", 0.3375, 0.1648, 0.9993], ["Si", 0.5011, 0.5, 0.0011], ["Si", 0.6684, 0.8351, 0.001], ["Si", 0.5009, 0.9985, 0.0009], ["Si", 0.6647, 0.3358, 0.0002], ["Si", 0.8318, 0.6651, 0.9993], ["Si", 0.8371, 0.1662, 0.9999], ["C", 0.1675, 0.6655, 0.0126], ["C", 0.3321, 0.9964, 0.0128], ["C", 0.1696, 0.1657, 0.0129], ["C", 0.3343, 0.5001, 0.0133], ["C", 0.5004, 0.8327, 0.0135], ["C", 0.4989, 0.3328, 0.0139], ["C", 0.668, 0.6676, 0.0133], ["C", 0.8341, 1.0, 0.0139], ["C", 0.669, 0.1685, 0.0122], ["C", 0.832, 0.4998, 0.0133], ["C", 0.9993, 0.8319, 0.0125], ["C", 0.0017, 0.3351, 0.0128], ["Si", 0.1669, 0.6665, 0.0529], ["Si", 0.3325, 0.9989, 0.053], ["Si", 0.1676, 0.1664, 0.0531], ["Si", 0.3333, 0.4999, 0.0534], ["Si", 0.4997, 0.8331, 0.0534], ["Si", 0.4995, 0.3331, 0.0535], ["Si", 0.6674, 0.6669, 0.0533], ["Si", 0.8333, 0.9999, 0.0535], ["Si", 0.6675, 0.1673, 0.0529], ["Si", 0.8328, 0.4999, 0.0532], ["Si", 0.9996, 0.8328, 0.0529], ["Si", 0.0001, 0.3339, 0.0531], ["C", 0.1667, 0.5, 0.0665], ["C", 0.3333, 0.8333, 0.0665], ["C", 0.1667, 1.0, 0.0665], ["C", 0.3333, 0.3333, 0.0665], ["C", 0.5, 0.6667, 0.0665], ["C", 0.5, 0.1667, 0.0665], ["C", 0.6667, 0.5, 0.0665], ["C", 0.8333, 0.8333, 0.0665], ["C", 0.6667, 1.0, 0.0665], ["C", 0.8333, 0.3333, 0.0665], ["C", 0.0, 0.6667, 0.0665], ["C", 0.0, 0.1667, 0.0665], ["Si", 0.1667, 0.5, 0.1065], ["Si", 0.3333, 0.8333, 0.1065], ["Si", 0.1667, 1.0, 0.1065], ["Si", 0.3333, 0.3333, 0.1065], ["Si", 0.5, 0.6667, 0.1065], ["Si", 0.5, 0.1667, 0.1065], ["Si", 0.6667, 0.5, 0.1065], ["Si", 0.8333, 0.8333, 0.1065], ["Si", 0.6667, 1.0, 0.1065], ["Si", 0.8333, 0.3333, 0.1065], ["Si", 0.0, 0.6667, 0.1065], ["Si", 0.0, 0.1667, 0.1065], ["C", 0.1667, 0.6667, 0.1199], ["C", 0.3333, 0.0, 0.1199], ["C", 0.1667, 0.1667, 0.1199], ["C", 0.3333, 0.5, 0.1199], ["C", 0.5, 0.8333, 0.1199], ["C", 0.5, 0.3333, 0.1199], ["C", 0.6667, 0.6667, 0.1199], ["C", 0.8333, 0.0, 0.1199], ["C", 0.6667, 0.1667, 0.1199], ["C", 0.8333, 0.5, 0.1199], ["C", 0.0, 0.8333, 0.1199], ["C", 0.0, 0.3333, 0.1199], ["Si", 0.1667, 0.6667, 0.1598], ["Si", 0.3333, 0.0, 0.1598], ["Si", 0.1667, 0.1667, 0.1598], ["Si", 0.3333, 0.5, 0.1598], ["Si", 0.5, 0.8333, 0.1598], ["Si", 0.5, 0.3333, 0.1598], ["Si", 0.6667, 0.6667, 0.1598], ["Si", 0.8333, 0.0, 0.1598], ["Si", 0.6667, 0.1667, 0.1598], ["Si", 0.8333, 0.5, 0.1598], ["Si", 0.0, 0.8333, 0.1598], ["Si", 0.0, 0.3333, 0.1598], ["C", 1.0, 0.5, 0.173], ["C", 0.1667, 0.8333, 0.173], ["C", 0.0, 0.0, 0.173], ["C", 0.1667, 0.3333, 0.173], ["C", 0.3333, 0.6667, 0.173], ["C", 0.3333, 0.1667, 0.173], ["C", 0.5, 0.5, 0.173], ["C", 0.6667, 0.8333, 0.173], ["C", 0.5, 1.0, 0.173], ["C", 0.6667, 0.3333, 0.173], ["C", 0.8333, 0.6667, 0.173], ["C", 0.8333, 0.1667, 0.173], ["Si", 1.0, 0.5, 0.2131], ["Si", 0.1667, 0.8333, 0.2131], ["Si", 0.0, 0.0, 0.2131], ["Si", 0.1667, 0.3333, 0.2131], ["Si", 0.3333, 0.6667, 0.2131], ["Si", 0.3333, 0.1667, 0.2131], ["Si", 0.5, 0.5, 0.2131], ["Si", 0.6667, 0.8333, 0.2131], ["Si", 0.5, 1.0, 0.2131], ["Si", 0.6667, 0.3333, 0.2131], ["Si", 0.8333, 0.6667, 0.2131], ["Si", 0.8333, 0.1667, 0.2131], ["C", 0.1667, 0.6667, 0.2264], ["C", 0.3333, 0.0, 0.2264], ["C", 0.1667, 0.1667, 0.2264], ["C", 0.3333, 0.5, 0.2264], ["C", 0.5, 0.8333, 0.2264], ["C", 0.5, 0.3333, 0.2264], ["C", 0.6667, 0.6667, 0.2264], ["C", 0.8333, 0.0, 0.2264], ["C", 0.6667, 0.1667, 0.2264], ["C", 0.8333, 0.5, 0.2264], ["C", 0.0, 0.8333, 0.2264], ["C", 0.0, 0.3333, 0.2264], ["H", 0.1667, 0.6667, 0.249], ["H", 0.3333, 0.0, 0.249], ["H", 0.1667, 0.1667, 0.249], ["H", 0.3333, 0.5, 0.249], ["H", 0.5, 0.8333, 0.249], ["H", 0.5, 0.3333, 0.249], ["H", 0.6667, 0.6667, 0.249], ["H", 0.8333, 0.0, 0.249], ["H", 0.6667, 0.1667, 0.249], ["H", 0.8333, 0.5, 0.249], ["H", 0.0, 0.8333, 0.249], ["H", 0.0, 0.3333, 0.249], ["O", 0.8046, 0.5147, 0.9197], ["O", 0.982, 0.2767, 0.9154], ["O", 0.8591, 0.3537, 0.87], ["Al", 0.0236, 0.7837, 0.7593], ["Nb", 0.9369, 0.7159, 0.8254], ["Nb", 0.8301, 0.0759, 0.7016], ["O", 0.7858, 0.3043, 0.8124], ["O", 0.2047, 0.9929, 0.6661], ["Al", 0.2282, 0.0384, 0.8336], ["Al", 0.4443, 0.2011, 0.8845], ["Nb", 0.4164, 0.7461, 0.7418], ["O", 0.3585, 0.8777, 0.7217], ["O", 0.3505, 0.6679, 0.965], ["O", 0.7819, 0.3492, 0.7537], ["O", 0.0657, 0.712, 0.6704], ["O", 0.3746, 0.0429, 0.817], ["O", 0.6011, 0.63, 0.9182], ["O", 0.345, 0.7038, 0.6163], ["O", 0.3672, 0.3475, 0.7163], ["Nb", 0.6459, 0.1972, 0.7363], ["Nb", 0.1982, 0.8644, 0.7004], ["O", 0.7849, 0.1081, 0.7425], ["O", 0.5155, 0.5033, 0.6152], ["Al", 0.3098, 0.1875, 0.7349], ["Al", 0.7375, 0.3563, 0.8438], ["Nb", 0.2621, 0.1675, 0.65], ["O", 0.8498, 0.1691, 0.6147], ["O", 0.5102, 0.5089, 0.9664], ["O", 0.5756, 0.8305, 0.7168], ["O", 0.8612, 0.1657, 0.9655], ["O", 0.6654, 0.8399, 0.9661], ["O", 0.8094, 0.5457, 0.8424], ["Nb", 0.1499, 0.3437, 0.7414], ["Nb", 0.516, 0.7282, 0.94], ["Nb", 0.0025, 0.6704, 0.9387], ["O", 0.9735, 0.0004, 0.6161], ["O", 0.6069, 0.3073, 0.7065], ["O", 0.5384, 0.0882, 0.6569], ["Nb", 0.0386, 0.3267, 0.6443], ["Al", 0.9354, 0.0064, 0.8263], ["O", 0.5063, 0.0048, 0.9659], ["O", 0.8261, 0.6539, 0.9639], ["O", 0.1453, 0.8103, 0.9643], ["O", 0.1694, 0.2675, 0.6617], ["O", 0.6337, 0.5893, 0.7132], ["O", 0.3338, 0.809, 0.6647], ["O", 0.1893, 0.934, 0.7713], ["O", 0.9986, 0.012, 0.966], ["O", 0.6041, 0.0896, 0.775], ["Nb", 0.8216, 0.2053, 0.7845], ["O", 0.445, 0.1601, 0.7514], ["O", 0.1991, 0.2207, 0.7582], ["O", 0.1461, 0.5041, 0.661], ["O", 0.9936, 0.6811, 0.7914], ["O", 0.3184, 0.156, 0.6129], ["O", 0.82, 0.6565, 0.6149], ["Nb", 0.3807, 0.9954, 0.7796], ["O", 0.0624, 0.7378, 0.7261], ["O", 0.9879, 0.5135, 0.9652], ["O", 0.2666, 0.1122, 0.8695], ["O", 0.3608, 0.1587, 0.965], ["O", 0.9149, 0.1287, 0.6637], ["O", 0.6964, 0.2266, 0.9219], ["O", 0.1017, 0.1103, 0.9148], ["Nb", 0.5084, 0.1453, 0.9414], ["O", 0.663, 0.8661, 0.6135], ["O", 0.0215, 0.2427, 0.7128], ["O", 0.6641, 0.3457, 0.6167], ["Nb", 0.6304, 0.4923, 0.9363], ["O", 0.646, 0.3417, 0.9653], ["O", 0.5022, 0.3279, 0.9154], ["O", 0.9323, 0.9831, 0.866], ["O", 0.8563, 0.3377, 0.6589], ["O", 0.4069, 0.0596, 0.9095], ["Nb", 0.6697, 0.2802, 0.6666], ["O", 0.8449, 0.8173, 0.8191], ["O", 0.5705, 0.269, 0.8591], ["O", 0.4943, 0.9949, 0.6105], ["O", 0.6804, 0.4781, 0.6659], ["O", 0.8587, 0.7807, 0.7559], ["O", 0.6738, 0.9308, 0.662], ["O", 0.1523, 0.3362, 0.6125], ["Nb", 0.5059, 0.9009, 0.6425], ["O", 0.1576, 0.8103, 0.6141], ["O", 0.2053, 0.0237, 0.7174], ["O", 0.1691, 0.3246, 0.9657], ["Al", 0.6696, 0.5097, 0.6299], ["O", 0.0187, 0.3291, 0.7695], ["O", 0.0974, 0.859, 0.8492], ["Nb", 0.8785, 0.3721, 0.9074], ["Al", 0.5304, 0.4181, 0.6956], ["O", 0.0551, 0.5739, 0.9131], ["O", 0.1156, 0.088, 0.8189], ["Nb", 0.0238, 0.1776, 0.9443], ["O", 0.7, 0.1534, 0.6982], ["O", 0.3732, 0.8153, 0.7763], ["O", 0.0126, 0.8144, 0.9109], ["O", 0.4367, 0.2874, 0.6661], ["O", 0.0239, 0.5049, 0.6149], ["O", 0.2695, 0.5535, 0.7354], ["O", 0.552, 0.7071, 0.7619], ["Al", 0.8222, 0.0033, 0.6332], ["Nb", 0.7012, 0.7506, 0.7341], ["O", 0.849, 0.0828, 0.8077], ["Nb", 0.1538, 0.6756, 0.6414], ["Nb", 0.0715, 0.9747, 0.8864], ["O", 0.8426, 0.9148, 0.7097], ["O", 0.5096, 0.8418, 0.9156]]}, "definitions": "The barrier for holes is the channel's valence edge less the insulator's, and that for electrons is the insulator's conduction edge less the channel's. By our own rule, the glass's valence edge passes over one filled level for every 20 anions, which in oxides usually puts it 0.2 to 0.7 eV under the highest, and with nitrogen can put it further. Its conduction edge passes over up to as many empty levels that are spread over fewer than ten atoms.", "run_times": ["r²SCAN and HSE06 on the channel's crystal (8 atoms): 8 s on 16 vCPUs (Intel Xeon).", "melt, quench and vibrations of the glass with PET-MAD, 6 runs (96 atoms): 1,932 to 2,363 s each on 4 vCPUs (AMD EPYC).", "r²SCAN relaxation of the glass in the DFT code, 6 runs (96 atoms): 235 to 810 s each on 16 vCPUs (AMD EPYC, Intel Xeon).", "levels of the glass in the DFT code, once with HSE06 and twice with dielectric-dependent PBE0, 6 runs (96 atoms): 204 to 432 s each on 16 vCPUs (AMD EPYC, Intel Xeon).", "melt and quench of the insulator on the channel with PET-MAD, 10 runs (276 atoms): 1,043 to 2,283 s each on 16 vCPUs (AMD EPYC).", "r²SCAN relaxation of the stack in the DFT code, 10 runs (372 atoms): 255 to 457 s each on 16 vCPUs (AMD EPYC, Intel Xeon)."]}